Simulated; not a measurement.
{"formula": "LaAg", "space_group": "Pm-3m", "property": "the elastic constants, and the bulk, shear and Young's moduli", "method": {"name": "small strains, starting from the crystal as relaxed in rev-vdW-DF2", "program": "VASP 6.6.1", "run_in": "rev-vdW-DF2", "as_run": ["VASP strained the relaxed crystal, in rev-vdW-DF2."], "in_general": "The cell is strained slightly along each independent direction, its atoms are relaxed, and the elastic constants are read from the stresses, in the ground state's own method and magnetic order. The moduli are Hill's means for a dense polycrystal at 0 K. They say how a perfect crystal gives at first, and nothing of when it yields or breaks. Our DFT code, VASP or ABINIT gives the forces and stresses, and our own scripts fit the constants to them. Outside our DFT code they also relax the atoms, and they correct VASP's stress for its cutoff."}, "notes": ["VASP strained the relaxed crystal, in rev-vdW-DF2."], "values": {"bulk_modulus_in_GPa": 56, "shear_modulus_in_GPa": 15, "Young's_modulus_in_GPa": 42}, "structure": {"cell": {"a": 3.788}, "sites": [["La", "1a", 0, 0, 0], ["Ag", "1b", 0.5, 0.5, 0.5]], "relaxed_in": "rev-vdW-DF2", "starting_structure": "a calculated one from the Materials Project"}, "notes_on_the_results": {"notes": ["Elastic constants in GPa (atoms relaxed under strains of about 2%): C₁₁ = 67.1, C₁₂ = 50.3, C₄₄ = 23.2.", "A polycrystal, by Hill's mean: bulk modulus 55.9 GPa, shear modulus 15.5 GPa, Young's modulus 42.4 GPa, Poisson's ratio 0.37."]}, "run_times": {"this_calculation": ["The learned potential PET-OMat, finite-difference Hessian to precondition DFT's relaxation, 2 runs (2 atoms): 1 s each on 4 vCPUs (Intel Xeon).", "VASP, rev-vdW-DF2 relaxation in a fixed cell for the elastic constants, 2 runs (2 atoms, 22×22×22 k-mesh, 1 step): 4.5 to 4.8 min each on 16 vCPUs (AMD EPYC).", "Together these used 2.5 vCPU-hours."]}}